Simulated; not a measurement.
{"formula": "Ba3PI2", "space_group": "C2/m", "property": "plasma frequency and Fermi velocity", "method": {"name": "r²SCAN+rVV10", "program": "The DFT code and BoltzTraP2 26.3.1", "known_error": "In our tests on 28 metals, its plasma frequencies missed the measured ones by 13% in the median and were mostly too high, most of all in the magnets Fe and FeSn, at 1.7 and 2.6 times the measured."}, "notes": ["BoltzTraP2 interpolated the bands from 950 irreducible k-points. The sums over the Fermi surface are at 300 K, without spin–orbit coupling. The plasma frequency is Drude's, unscreened. All electrons are taken to have one mean free path λ, which isn't calculated. Correlations that make electrons heavier are left out."], "values": {"plasma_frequency_eV": 2.71, "rms_fermi_velocity_1e5_m_per_s": 5.21, "resistivity_times_mean_free_path_1e-16_ohm_m2": 35.9, "lowest_plasma_frequency_eV": 2.44, "highest_plasma_frequency_eV": 2.87, "resistivity_times_mean_free_path_along_best_axis_1e-16_ohm_m2": 32.1, "resistivity_times_mean_free_path_along_worst_axis_1e-16_ohm_m2": 42.7}, "structure": {"cell": {"a": 8.311, "b": 14.331, "c": 8.519, "beta": 108.83}, "sites": [["Ba", "4i", 0.2908, 0, 0.7884], ["Ba", "8j", 0.2458, 0.3193, 0.781], ["P", "4g", 0, 0.3316, 0], ["I", "2a", 0, 0, 0], ["I", "2d", 0, 0.5, 0.5], ["I", "4h", 0, 0.1556, 0.5]], "relaxed_in": "r²SCAN+rVV10", "starting_structure": "a calculated one from the Open Quantum Materials Database"}, "ground_state": {"method": "r²SCAN+rVV10", "program": "dft", "energy_above_hull_meV_per_atom": 0, "magnetic_order": "none"}, "notes_on_the_results": {"notes": ["The plasma frequency is 2.87 eV along b, 2.79 at 5° from a and 2.44 at 5° from the normal to the ab plane, with a root mean square of 2.71. On their own k-mesh, these sums have 0.41 states per eV and atom at the Fermi level.", "The resistivity times λ is 32.1 × 10⁻¹⁶ Ω m² along b, 34.6 at 3° from a and 42.7 at 3° from the normal to the ab plane, with a harmonic mean of 35.9."]}, "run_times": {"this_property": ["r²SCAN+rVV10 single point with band energies, 7 runs (12 atoms, 96 k-points): from 29 s (bands at 55 k-points) to 1.7 min (bands at 320 k-points) on 16 vCPUs, summing to 6.3 min.", "BoltzTraP2, band interpolation and Boltzmann transport, 4 runs (12 atoms): from 2 s (4 bands, 55 irreducible k-points) to 5 s (5 bands, 950 irreducible k-points) on 4 vCPUs (AMD EPYC), summing to 12 s.", "Together these used 1.7 vCPU-hours."]}}